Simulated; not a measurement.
{"formula": "Li2CuW2O8", "space_group": "P-1", "property": "surface energy and band edges", "of": {"face": "(1 2 -2)", "termination": "O (out of LiO4), with LiO4 at 1.68 Å, CuW2 at 1.87 Å, LiO3 (out of LiO4) at 2.06 Å and LiO4 at 3.32 Å beneath it as cut"}, "method": {"name": "r²SCAN on a slab", "program": "dft", "known_error": "Magnets with a gap are untested, and on ten faces of other crystals ionisation energies were on average 0.8 eV too low in r²SCAN and 0.4 eV off in HSE06, and up to 1.7 and 1.1 too low."}, "notes": ["The slab was started in the crystal's magnetic order, and no other was tried at the face.", "The band edges are the crystal's own, and leave out the face's states in the gap.", "The moments are sizes, for each element's outermost atoms, however deep those lie. Each is within a sphere whose radius is about 0.4 of its atom's shortest bond, so a change in that bond at the face changes the value by that alone.", "The cut isn't flat, but goes round some atoms.", "The slab's atoms weren't shaken in DFT, so any distortion that orders the orbitals at the face may have been missed. In our tests with a U on six faces whose ions have a choice of orbitals, shaking lowered two surface energies, by 12 and 23%.", "The slab is bare and stoichiometric. A learned potential (PET-OMat) chose its cut and starting positions, from which r²SCAN relaxed it, with its middle held. A reconstruction may have been missed.", "The values leave out spin–orbit coupling.", "The remaining notes are on the crystal's structure and ground state.", "r²SCAN can choose the wrong magnetic order, or give one to a crystal that really has none."], "caution": "The crystal's structure or ground state is in some doubt; see the notes after the results.", "values": {"surface_energy_J_per_m2": 0.92, "ionisation_energy_eV": 7.83, "electron_affinity_eV": 6.36, "gap_at_face_eV": 0.63, "filled_surface_states_above_valence_top_eV": 0.33, "empty_surface_states_below_conduction_bottom_eV": 0.5, "tensile_surface_stress_averaged_over_directions_N_per_m": 1.7, "outer_atoms_move_out_from_slab_middle_A": {"O": 0.11}, "moment_within_spheres_of_topmost_atoms_μB": {"Cu": 0.65}, "their_moment_within_spheres_in_the_crystal_μB": {"Cu": 0.69}}, "structure": {"cell": {"a": 4.992, "b": 5.451, "c": 5.873, "alpha": 71.35, "beta": 85.11, "gamma": 66.62}, "sites": [["Li", "2i", 0.4394, 0.0782, 0.2272], ["Cu", "1a", 0, 0, 0], ["W", "2i", 0.2243, 0.5395, 0.6616], ["O", "2i", 0.1599, 0.2926, 0.4309], ["O", "2i", 0.223, 0.229, 0.9102], ["O", "2i", 0.2603, 0.7511, 0.8234], ["O", "2i", 0.3549, 0.721, 0.3556]], "relaxed_in": "r²SCAN", "starting_structure": "a measured one from the Crystallography Open Database", "slab": {"atoms": 286, "thickness_A": 18.1, "surface_cell": {"a": 12.01, "b": 14.06, "gamma": 89.5}}}, "ground_state": {"method": "r²SCAN", "program": "dft", "energy_above_hull_meV_per_atom": 0, "magnetic_order": "antiferromagnetic"}, "notes_on_the_results": {"notes": ["A calculation of the band edges in HSE06 failed.", "The cut breaks 11.8 Li–O (1.99 to 2.17 Å), 7.1 Cu–O (1.91 to 2.51 Å) and 2.4 W–O (1.95 Å) bonds per nm², besides 2.4 Li–O (2.65 Å) contacts, for the two new faces together.", "The remaining notes are on the crystal's structure and ground state.", "Without a U, the gap in r²SCAN of a compound with moments on an open d shell can be several times too narrow."]}, "run_times": {"this_property": ["The learned potential PET-OMat, first guess at the structure, which DFT may not use (26 atoms): 7 s on 4 vCPUs (Intel Xeon).", "The learned potential PET-OMat, screening and relaxations of candidate slabs, 5 runs: from 12 s (at most 96 atoms) to 12 min (at most 200 atoms, 8 faces) on 16 vCPUs (AMD EPYC), summing to 28 min.", "r²SCAN relaxation in a fixed cell, 9 runs (spin-polarised, cell with vacuum): from 2.1 min (78 atoms, 6 k-points, 7 steps) to 12 min (182 atoms, 4 k-points, 9 steps) on 16 vCPUs, summing to 42 min.", "r²SCAN relaxation in a fixed cell (286 atoms, 4 k-points, spin-polarised, cell with vacuum, 7 steps): 9.8 min on 32 vCPUs (Intel Xeon).", "r²SCAN single point, 19 runs (spin-polarised): from 14 s (26 atoms, 42 k-points) to 18 min (286 atoms, 6 k-points, cell with vacuum) on 16 vCPUs, summing to 59 min.", "r²SCAN single point with band energies, 6 runs (spin-polarised): from 11 s (26 atoms, 30 k-points, bands at 1 k-point) to 35 min (286 atoms, 6 k-points, bands at 14 k-points, cell with vacuum) on 16 vCPUs (Intel Xeon), summing to 71 min.", "HSE06 single point with band energies (26 atoms, 30 k-points, bands at 6 k-points, spin-polarised): 75 s on 16 vCPUs (Intel Xeon).", "HSE06 single point, 4 runs (78 atoms, spin-polarised, cell with vacuum): from 5.4 min (4 k-points) to 14 min (6 k-points) on 16 vCPUs (Intel Xeon), summing to 33 min.", "HSE06 single point, out of memory (182 atoms, 4 k-points, spin-polarised, cell with vacuum): 2.5 min on 16 vCPUs (Intel Xeon).", "Together these used 68 vCPU-hours.", "These runs were for 5 cuts of its faces together."]}}